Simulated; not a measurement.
{"formula": "Y2GeMoO8", "space_group": "I-4", "property": "relaxed structure and formation energy", "method": {"name": "r²SCAN", "program": "dft", "known_error": "On oxides and halides in our tests, it missed measured formation enthalpies by 0.07 eV per atom and volumes by 1% on average. Its competing phases and elements may have used any of our builds. Put on one zero, their energies agreed within 0.13 meV per atom in nine of ten, but about one magnetic run in fifty ended in another state."}, "notes": ["The hull is built from a list of measured and predicted phases of these elements, in the same method. Most of those were relaxed by a learned potential and then loosely by DFT, which in a few left the potential's cell as it was.", "In our tests the cohesive energies of 22 transition metals missed by 0.4 eV per atom on average, and a compound carries its elements' errors in proportion.", "A label such as Y1 counts that element's sites, in the structure's order.", "Our list of phases has no other structure of this formula, so none was compared.", "The gap in r²SCAN is typically 20 to 30% too narrow, by our tests."], "caution": "Some of these results are doubtful; see the notes after them.", "values": {"formation_energy_eV_per_atom": -2.906, "energy_above_hull_meV_per_atom": 0, "cohesive_energy_eV_per_atom": 6.28, "band_gap_eV": 2.8, "gap_is_direct": false, "least_direct_gap_eV": 2.95, "density_g_per_cm3": 5.5, "volume_Å3_per_atom": 11.93, "magnetic_order": "none", "dimensions_of_bonding": 3, "is_polar": false, "nearest_neighbours_Å": {"Ge–O": 1.78, "Mo–O": 1.78, "Y–O": 2.32}, "neighbours": {"Y1": "8 O (4 at 2.35 and 4 at 2.37 Å) [YO₈ triangular dodecahedron]", "Y2": "8 O (4 at 2.32 and 4 at 2.39 Å) [YO₈ triangular dodecahedron]", "Ge": "4 O at 1.78 Å [GeO₄ tetrahedron, angles 107 to 115°]", "Mo": "4 O at 1.78 Å [MoO₄ tetrahedron, angles 105 to 119°]", "O1": "1 Mo at 1.78 Å and 2 Y at 2.32 and 2.37 Å", "O2": "1 Ge at 1.78 Å and 2 Y at 2.35 and 2.39 Å"}, "shortest_distances_of_other_pairs_Å": {"Y–Ge": 3.6, "Y–Mo": 3.6, "Y–Y": 3.75, "Ge–Mo": 3.75}, "lowest_mixture_of_other_formulas": [{"formula": "Y2Ge2O7", "space_group": "Fd-3m", "share_of_atoms": 0.458, "formation_energy_eV_per_atom": -2.854, "structure_is_from": "the Materials Project"}, {"formula": "Y2Mo3O12", "space_group": "C2/c", "share_of_atoms": 0.354, "formation_energy_eV_per_atom": -2.729, "structure_is_by_analogy": true}, {"formula": "Y2MoO6", "space_group": "C2/c", "share_of_atoms": 0.188, "formation_energy_eV_per_atom": -3.21, "structure_is_from": "the Materials Project"}], "energy_above_that_mixture_meV_per_atom": -29}, "structure": {"cell": {"a": 5.093, "c": 11.037}, "sites": [["Y", "2a", 0, 0, 0], ["Y", "2c", 0, 0.5, 0.25], ["Ge", "2b", 0, 0, 0.5], ["Mo", "2d", 0, 0.5, 0.75], ["O", "8g", 0.1559, 0.2418, 0.8318], ["O", "8g", 0.1671, 0.7575, 0.4134]], "relaxed_in": "r²SCAN", "before_relaxation": {"source": "a guess, made by putting other elements into another crystal's structure, and relaxing or resizing it with learned potentials", "space_group": "I-4", "cell": {"a": 5.096, "c": 11.078}, "sites": [["Y", "2a", 0, 0, 0], ["Y", "2c", 0, 0.5, 0.25], ["Ge", "2b", 0, 0, 0.5], ["Mo", "2d", 0, 0.5, 0.75], ["O", "8g", 0.1559, 0.2411, 0.8312], ["O", "8g", 0.167, 0.7569, 0.4138]]}}, "notes_on_the_results": {"notes": ["A learned potential took the relaxation's first steps, and DFT finished it. Its relaxation looked for no distortion of lower symmetry, except any that an order of spins or orbitals brings. A separate calculation of its harmonic phonons, in the same method, gave an imaginary mode. That may mean that the crystal would distort at 0 K. These values are for the structure as given.", "Through its 8 O, each Y shares edges with 4 Y, and corners with 4 Ge and 4 Mo. Through its 4 O, Ge shares corners with 8 Y. Through its 4 O, Mo shares corners with 8 Y.", "The formation energy is relative to hcp Y (ferromagnetic in r²SCAN, unlike the real metal; the moments lower that metal by about 40 meV per Y atom), diamond Ge, bcc Mo and O₂ molecules.", "The relaxed crystal is itself among the listed phases, one built by analogy with a form of Gd₂GeMoO₈.", "No moments survive from a start with parallel spins.", "The band gap is indirect, from a point near k = (0.09, 0.53, 0.02) to the zone-boundary point k = (0.5, 0.5, 0). The least direct gap lies at the zone-boundary point k = (0, 0, 1). Here k is in the reciprocal axes of the conventional cell."]}, "run_times": {"relaxation_and_ground_state": ["The learned potential PET-MAD, first guess at the structure, which DFT may not use (12 atoms): 10 s on 4 vCPUs (Intel Xeon).", "r²SCAN single point, 2 runs (12 atoms): 15 s (256 k-points) and 17 s (75 k-points, spin-polarised) on 4 vCPUs (AMD EPYC).", "r²SCAN relaxation (12 atoms, 75 k-points, 5 steps): 12 s on 4 vCPUs (AMD EPYC).", "r²SCAN single point with band energies, 3 runs (12 atoms, 75 k-points): from 10 s (bands at 15 k-points) to 17 s (bands at 81 k-points) on 4 vCPUs (AMD EPYC), summing to 42 s.", "Together these used 6.4 vCPU-minutes."]}}